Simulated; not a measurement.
{"formula": "Mn3Ge", "space_group": "Pm-3m", "property": "dilute substitutional solute", "of": {"solute": "C", "on_the_site_of": "Ge"}, "method": {"name": "r²SCAN supercell, relaxed in a fixed cell and corrected for its strain", "program": "dft", "known_error": "In pure non-magnetic metals, plain r²SCAN missed 22 measured heats of solution by 0.13 eV on average and up to 0.5, 32 changes of volume by 0.6 Å³ and up to 3.8, with transition metals' the worst, and 18 bindings with a vacancy by 0.07 eV and up to 0.2, and all three heats at saturation were 0.3 to 0.7 eV too high; no compound was checked; no magnet was checked in this functional."}, "notes": ["One atom of C took the place of one of Ge in an antiferromagnetic supercell of 64 atoms that repeats every 10.7 Å, and the atoms were relaxed in the fixed cell.", "The remaining notes are on the crystal's structure and ground state.", "A real form can lie above another if it is made at high pressure or temperature. DFT can also misrank two forms, as r²SCAN puts rutile above anatase, and hcp Co above bcc.", "A non-collinear magnetic order, of which none was calculated, may be lower.", "r²SCAN can give a metal moments that are too large, or that the real one lacks, and can choose the wrong order.", "r²SCAN's large moments on Mn made several metals' volumes over 5% too large in our tests."], "caution": "The crystal's structure or ground state is in some doubt; see the notes after the results.", "values": {"replaces": "Ge", "heat_of_solution_from_its_element_eV": 2.76, "chemical_potential_of_the_replaced_atom_for_that_heat_from_its_element_eV": -0.48, "heat_of_solution_at_saturation_eV": 2.96, "change_of_volume_Å3_per_solute_atom": -2.5, "solute_moment_μB": 0.3}, "structure": {"cell": {"a": 3.809}, "sites": [["Mn", "3c", 0, 0.5, 0.5], ["Ge", "1a", 0, 0, 0]], "relaxed_in": "r²SCAN", "starting_structure": "a calculated one from the Materials Project"}, "ground_state": {"method": "r²SCAN", "program": "dft", "energy_above_hull_meV_per_atom": 21, "magnetic_order": "antiferromagnetic"}, "notes_on_the_results": {"notes": ["Its heat of solution on Ge is 2.76 eV, counted from graphite (space group P6_3/mmc). By these energies the host lies above a mixture of other phases, and so can't grow in equilibrium. The conditions that those would set stand in for its growth, with a chemical potential, counted from the element at 0 K, of −0.48 eV for Ge. At saturation the heat on Ge is 2.96 eV, with chemical potentials, counted from the elements at 0 K, of −0.20 eV for C and −0.48 eV for Ge, in equilibrium with solid Mn₄Ge from our own calculations and solid Mn₄C from our own calculations. That heat depends on how stable solid Mn₄Ge and solid Mn₄C really are, for which only a predicted structure was used. The higher the heat at saturation, the less dissolves there. The other elements' sites weren't calculated, and may be cheaper. The host lies 21 meV per atom above its competing phases of other formulas, and is taken as level with them for the chemical potentials, which is a convention: setting them by the host and some of those phases could move a heat by many times that much.", "Relaxing moves the nearest atoms: 12 Mn by between 0.06 Å inwards and 0.06 Å outwards. The C ends 1.17 Å off the site, and as nearest neighbours has 4 Mn at 1.98 Å. By the cell's stress and the host's bulk modulus, each atom of C would shrink the crystal by 2.5 Å³, or 18% of a mean atom's volume. The C has a moment of 0.32 μB. A real solute's may fluctuate or be screened, which this calculation can't show, and its size and heat depend on it. The cell has a net moment of 1.00 μB, along the solute's.", "No site between the atoms was calculated, and C usually prefers one in a metal. The cell was relaxed again after the C had been pushed 0.3 Å off its place, so that no symmetry could hold it. That gained no more than 0.02 eV. A lower form may still have been missed. Zero-point motion and the entropy of vibrations are left out.", "The remaining notes are on the crystal's structure and ground state.", "Another structure of this formula, one from our own calculations in space group I4/mmm, lies 15 meV per atom below the crystal.", "In its magnetic order, a distortion strains the crystal by up to 1.4% and shifts atoms by up to 0.07 Å, which is averaged out in the structure that is given."]}, "run_times": {"this_property": ["Choice of a supercell: 3 s on 16 vCPUs (AMD EPYC).", "r²SCAN single point, 4 runs (spin-polarised): from 14 s (8 atoms, 1,536 k-points) to 5.5 min (64 atoms, 192 k-points) on 16 vCPUs (AMD EPYC), summing to 6.3 min.", "r²SCAN relaxation in a fixed cell, 3 runs (64 atoms, 16 k-points, spin-polarised): from 2.0 min to 4.8 min (both of those: 6 steps) on 16 vCPUs (AMD EPYC), summing to 10 min.", "Together these used 4.5 vCPU-hours.", "Its runs, timed or not, include those on the perfect crystal, but not any shared ones behind its elements' energies and its competing phases."]}}